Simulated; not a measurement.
{"formula": "BaSr2Cu2", "space_group": "P4/mbm", "property": "electric field gradients and quadrupole couplings", "method": {"name": "r²SCAN", "program": "dft", "known_error": "In our tests on 74 crystals, 83 quadrupole couplings of various elements lay typically 10% from the measured ones, and within 25% four times in five, though small ones can be far off."}, "notes": ["The gradients are for atoms at rest. Vzz is the tensor's principal value of largest size. A coupling is the size of eQVzz/h, for the isotope's tabulated quadrupole moment Q (Stone, IAEA, INDC(NDS)-0833, 2021)."], "caution": "Some of these results are doubtful; see the notes after them.", "structure": {"cell": {"a": 8.318, "c": 4.783}, "sites": [["Ba", "2a", 0, 0, 0], ["Sr", "4h", 0.1638, 0.6638, 0.5], ["Cu", "4g", 0.3974, 0.8974, 0]], "relaxed_in": "r²SCAN", "starting_structure": "a calculated one from the Alexandria database"}, "values": {"sites": {"Ba": {"Vzz_1e21_V_per_m2": 5.23, "asymmetry": 0.0, "isotope": "137Ba", "quadrupole_coupling_size_MHz": 29.8, "highest_NQR_line_MHz": 14.9}, "Sr": {"Vzz_1e21_V_per_m2": 4.55, "asymmetry": 0.08, "isotope": "87Sr", "quadrupole_coupling_size_MHz": 33.6, "highest_NQR_line_MHz": 5.59}, "Cu": {"Vzz_1e21_V_per_m2": -2.12, "asymmetry": 0.25, "Vzz_axis": "at right angles to c (towards a neighbouring Cu)", "isotope": "63Cu", "quadrupole_coupling_size_MHz": 11.3, "highest_NQR_line_MHz": 5.7}}}, "ground_state": {"method": "r²SCAN", "program": "dft", "energy_above_hull_meV_per_atom": 102, "magnetic_order": "none"}, "notes_on_the_results": {"notes": ["By Löwdin's projections, Cu's d orbitals hold 9.80 electrons, and dxy + dx²−y² − (dxz + dyz)/2 − dz² is 0.00, with z along the axis of Vzz. These counts move charge from anions to cations, so they compare only between sites with like neighbours, and to about 0.03 electron. A positive imbalance makes Vzz more positive, but uneven p orbitals, which aren't counted, often outweigh it.", "At Ba and Sr, a coarser mesh of k-points may change the gradient by up to a quarter, or by 0.04 × 10²¹ V/m² where it is small."]}, "run_times": {"this_property": ["r²SCAN single point with electric field gradients, 2 runs (10 atoms): 7 s (576 k-points) and 13 s (1,176 k-points) on 16 vCPUs (AMD EPYC).", "r²SCAN single point (10 atoms, 252 k-points): 54 s on 4 vCPUs (Intel Xeon).", "Together these used 8.9 vCPU-minutes."]}}